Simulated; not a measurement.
{"formula": "Ge8Te7Se", "space_group": "R3m", "property": "Seebeck coefficient against doping and temperature", "of": {"carriers": "holes"}, "method": {"name": "Boltzmann equation at a constant relaxation time, on r²SCAN's bands with spin–orbit coupling and without rVV10", "program": "The DFT code and BoltzTraP2 26.3.1", "known_error": "In our tests on 18 doped crystals with gaps under 1 eV in r²SCAN, it missed 76 measured coefficients by 24 μV/K in the median, and nine in ten by under 100."}, "notes": ["BoltzTraP2 interpolated the bands from 591 k-points that symmetry leaves distinct, and misses further points near the edges by about 6 meV.", "Each mass is that of one parabolic band with as many holes and the same conductivity or Seebeck coefficient. Those are of the holes alone, and count the undoped crystal's own among them.", "The values without an axis are for grains of all orientations side by side.", "While one sign of carrier conducts, the coefficient depends on how the relaxation time changes with energy, and not on its length. The second set of values has scattering in proportion to the density of states, which in doped crystals missed measurements by more, nearly always falling short, and sometimes had the wrong sign.", "The highest power factor is sought among the dopings of 10¹⁷ to 10²¹ per cm³ that give the coefficient the carriers' own sign, and leave the Fermi level within 0.5 eV of the gap.", "Doping only moves the Fermi level in the static crystal's bands, which is crude at 10²¹ per cm³. Phonon drag and polarons are left out, and whether the crystal can be so doped or so heated isn't calculated."], "caution": "Some of these results are doubtful; see the notes after them.", "values": {"net_doping_per_cm3": [1e+18, 1e+19, 1e+20, 1e+21], "seebeck_coefficient_microvolt_per_K": {"300 K": [487, 292, 126, 30], "600 K": [312, 382, 203, 57], "900 K": [125, 273, 247, 82]}, "seebeck_coefficient_with_scattering_by_density_of_states_microvolt_per_K": {"300 K": [430, 236, 74, 10], "600 K": [-70, 290, 143, 21], "900 K": [-68, 63, 179, 36]}, "seebeck_coefficient_by_axis_microvolt_per_K": {"a": {"300 K": [493, 298, 131, 28], "600 K": [413, 390, 206, 54], "900 K": [204, 316, 248, 78]}, "c": {"300 K": [469, 274, 111, 35], "600 K": [97, 359, 195, 66], "900 K": [-33, 156, 244, 94]}}, "conductivity_over_relaxation_time_1e18_per_ohm_m_s": {"300 K": [0.13, 1.3, 12, 96], "600 K": [0.24, 1.2, 12, 90], "900 K": [1.3, 1.8, 11, 82]}, "conductivity_over_relaxation_time_by_axis_1e18_per_ohm_m_s": {"a": {"300 K": [0.14, 1.4, 14, 110], "600 K": [0.24, 1.4, 14, 100], "900 K": [1.3, 1.9, 12, 95]}, "c": {"300 K": [0.1, 1.0, 8.6, 64], "600 K": [0.23, 0.86, 7.8, 61], "900 K": [1.3, 1.4, 7.2, 57]}}, "undoped_seebeck_coefficient_microvolt_per_K": {"300 K": 70, "600 K": 119, "900 K": 100}, "undoped_seebeck_coefficient_with_scattering_by_density_of_states_microvolt_per_K": {"300 K": -472, "600 K": -196, "900 K": -80}, "undoped_seebeck_coefficient_by_axis_microvolt_per_K": {"a": {"300 K": 422, "600 K": 276, "900 K": 182}, "c": {"300 K": -286, "600 K": -112, "900 K": -56}}, "undoped_conductivity_over_relaxation_time_1e18_per_ohm_m_s": {"300 K": 0.0022, "600 K": 0.2, "900 K": 1.3}, "undoped_conductivity_over_relaxation_time_by_axis_1e18_per_ohm_m_s": {"a": {"300 K": 0.0016, "600 K": 0.18, "900 K": 1.3}, "c": {"300 K": 0.0032, "600 K": 0.24, "900 K": 1.3}}, "undoped_carriers_of_each_sign_per_cm3": {"300 K": 8200000000000000.0, "600 K": 9.2e+17, "900 K": 7.1e+18}, "fermi_level_below_the_valence_band_top_eV": {"300 K": [-0.08, -0.02, 0.07, 0.3], "600 K": [-0.2, -0.1, 0.04, 0.29], "900 K": [-0.23, -0.18, -0.01, 0.27]}, "conductivity_mass_in_electron_masses": {"300 K": [0.22, 0.22, 0.23, 0.29], "600 K": [0.24, 0.24, 0.24, 0.31], "900 K": [0.26, 0.26, 0.27, 0.34]}, "seebeck_mass_in_electron_masses": {"300 K": [0.95, 0.95, 1.0, 0.99], "600 K": [1.0, 1.0, 1.1, 0.96], "900 K": [1.0, 1.0, 1.1, 0.95]}, "highest_power_factor_over_relaxation_time_1e10_W_per_m_K2_s": {"300 K": 20, "600 K": 53, "900 K": 81}, "doping_at_that_power_factor_per_cm3": {"300 K": 1e+20, "600 K": 2e+20, "900 K": 3e+20}, "seebeck_coefficient_at_that_power_factor_microvolt_per_K": {"300 K": 106, "600 K": 143, "900 K": 160}, "gap_of_these_bands_eV": 0.36}, "structure": {"cell": {"a": 8.284, "c": 21.624}, "sites": [["Ge", "3a", 0, 0, 0], ["Ge", "3a", 0, 0, 0.4993], ["Ge", "9b", 0.1585, 0.8415, 0.8318], ["Ge", "9b", 0.1654, 0.8346, 0.334], ["Te", "3a", 0, 0, 0.2663], ["Te", "9b", 0.1665, 0.8335, 0.0991], ["Te", "9b", 0.1666, 0.8334, 0.5991], ["Se", "3a", 0, 0, 0.7716]], "relaxed_in": "r²SCAN+rVV10", "starting_structure": "an ordered model of a disordered alloy, made by putting other elements into a structure from the Materials Project or the Crystallography Open Database and relaxing it with the learned potential PET-OMat"}, "ground_state": {"method": "r²SCAN+rVV10", "program": "dft", "energy_above_hull_meV_per_atom": 37, "magnetic_order": "none"}, "notes_on_the_results": {"notes": ["The undoped crystal's own electrons and holes change the coefficient by 10 μV/K or more up to 10¹⁸ per cm³ at 600 K and up to 10¹⁹ at 900 K, and the second set's often at heavier doping and lower temperature too. Those values hang on the gap, and on giving electrons and holes the same relaxation time. r²SCAN usually makes a gap too narrow. HSE06 gives these bands a gap of 0.52 eV.", "The bands have a gap of 0.36 eV, against a gap of 0.45 eV without spin–orbit coupling.", "Within 0.3 eV of their top, the valence bands have maxima at a point near k = (0.03, 0.28, 1.35) (6 valleys, with one spin), at a point near k = (0.02, 0.08, 0.03) (one valley, with one spin, 0.08 eV lower), at a point near k = (0, 0.33, 1.47) (6 valleys, with one spin, 0.12 eV lower) and at Γ (one valley, with one spin, 0.27 eV lower). Here k is in the reciprocal axes of the conventional cell. Valleys with a barrier of under 15 meV between them count as one. Where the coupling parts the spins, a valley that is named for a point may lie beside it.", "The undoped values hang on the gap, and the coefficient above all on the assumption that electrons and holes have the same relaxation time. At 300, 600 and 900 K the two sets disagree even in its sign, so the bands alone don't settle it. At 300 K they hold only for a perfect crystal, since a real one's defects can outnumber so few carriers.", "The remaining notes are on the crystal's structure and ground state.", "In r²SCAN+rVV10, a gap as narrow as this crystal's is often half the real one, or less."]}, "run_times": {"this_property": ["r²SCAN single point (16 atoms, 3×3×3 k-mesh): 13 s on 4 vCPUs (Intel Xeon 6975P-C).", "r²SCAN single point (16 atoms, 98 k-points): 8 s on 16 vCPUs (AMD EPYC).", "r²SCAN single point with band energies (16 atoms, 4×4×4 k-mesh, bands at 51 k-points): 17 s on 16 vCPUs (AMD EPYC).", "r²SCAN single point with band energies, 3 runs (16 atoms, 4×4×4 k-mesh): from 40 s (bands at 22 k-points) to 55 s (bands at 25 k-points) on 4 vCPUs (Intel Xeon), summing to 2.3 min.", "r²SCAN+SOC single point with band energies, 6 runs (16 atoms, 4×4×4 k-mesh): from 46 s (bands at 16 k-points) to 3.1 min (bands at 126 k-points) on 16 vCPUs (AMD EPYC), summing to 14 min.", "BoltzTraP2, band interpolation and Boltzmann transport (16 atoms, 34 bands, 591 irreducible k-points): 15 s on 4 vCPUs (AMD EPYC).", "BoltzTraP2, band interpolation and search for valleys (16 atoms, 34 bands, 591 irreducible k-points): 12 s on 4 vCPUs (AMD EPYC).", "Together these used 4.0 vCPU-hours."]}}